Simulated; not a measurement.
{"material": "Pm-3m SrMg(111) on P6₃/mmc Ti₂AlC(0001)", "family": "joints between two conductors", "design": {"substrate": "Ti2AlC", "film": "SrMg", "fit": 1}, "method": "One abrupt interface between two stoichiometric slabs in vacuum, at 0 K, with the film strained to the substrate. Indices are on the axes of each space group's standard setting. Each crystal was relaxed beforehand in r²SCAN+rVV10 in VASP. The learned potential PET-MAD ranked its faces and endings, and with D3 chose the arrangement, and but for magnetic metals and some other magnets set the film's thinning and inner displacements and each slab's far face, which DFT holds as they are. r²SCAN+rVV10 in our DFT code (PAW, 480 eV, dipole correction) relaxed up to 6 Å on each side of the interface, and the same atoms of each slab alone, for up to three pairs of endings. The values are those of the pair with the highest work of separation less the cost of its two cuts, which is the potential's less what the bare slabs gain in DFT.", "check_against_measurements": {"summary": "The works were compared with published values for 30 pairs. The 6 pairs of solid elements, whose values rest on estimated surface energies, were 0.27 J/m² off (root mean square), but the 24 of a metal on a carbide, nitride or boride, mostly measured as liquid drops and then raised by 28% (the median by which the solid metals' calculated surface energies exceed their liquids' measured surface tensions), were 1.3 J/m² too high on average, and their differences hardly beat predicting none (1.15 against 1.26 J/m²). The work functions of 41 faces, nearly all of elements, were 0.31 eV off, and 0.11 eV too low on average. Works between other compounds, and the distance, are unchecked. About a fifth of the library was added after this comparison: most of its magnets, ordered alloys and semimetals, every crystal of over 24 atoms, and those with Pr, Nd or a noble gas.", "properties": {"work of separation": {"bar": "missed, with an error in a change of 1.18 J/m², against a bar of 0.45 and 1.44 for predicting no change", "least_change_taken_as_resolved": "1.45 J/m²"}, "contact potential": {"bar": "missed, with an error in a change of 0.41 eV, against a bar of 0.30 and 0.82 for predicting no change", "least_change_taken_as_resolved": "0.45 eV"}}}, "warnings": ["Nothing tests how far the two crystals would react in time, or whether this interface could be grown. Other faces, endings or oxygen contents can give very different values."], "caution": "Some of these results are doubtful; see the notes after them.", "substrate": {"formula": "Ti2AlC", "space_group": "P6_3/mmc", "lattice_lengths_A": [3.052, 3.052, 13.682], "face": "(0001)", "cells_in_the_ending": 1, "outer_planes_before_relaxing": "Ti, C at 1.1 Å, Ti at 2.3 Å", "on_the_relaxed_bare_face": "each element's outermost atom lies at a depth of 0.0 Å for Ti, 1.1 Å for C and 4.6 Å for Al", "bare_work_function_eV": 4.82}, "film": {"formula": "SrMg", "space_group": "Pm-3m", "lattice_lengths_A": [4.179, 4.179, 4.179], "face": "(111)", "cells_in_the_ending": 1, "outer_planes_before_relaxing": "Mg, Sr at 1.2 Å, Mg at 2.4 Å", "on_the_relaxed_bare_face": "each element's outermost atom lies at a depth of 0.0 Å for Mg and 0.8 Å for Sr", "note": "The lattice lengths are the unstrained crystal's, and the bare levels the strained film's.", "bare_work_function_eV": 2.98}, "fit": "1 cell of SrMg(111) on 4 of Ti₂AlC(0001), with [1-10] along [11-20], in 32.3 Å² and 42 atoms; the film is strained by +3.3% and +3.3% in the plane and −0.9% along its normal", "values": {"work_of_separation_J_per_m2": 2.24, "shortest_distance_across_A": 2.96, "contact_potential_eV": -1.84}, "standard_errors": {}, "definitions": {"work_of_separation_J_per_m2": "The energy to part the interface into two relaxed slabs, with the film still strained.", "shortest_distance_across_A": "The shortest distance between an atom of the substrate and one of the film.", "contact_potential_eV": "The film's work function less the substrate's, on the bare faces that join."}, "search": ["the learned potential PET-MAD, with D3's dispersion, relaxed 64 placings of 4 pairs of endings, and has a work of separation of 2.41 J/m² for this one", "Ti₂AlC ends, before relaxing and in one cell of its face, in Ti, C at 1.1 Å, Ti at 2.3 Å", "SrMg ends, before relaxing and in one cell of its face, in Mg, Sr at 1.2 Å, Mg at 2.4 Å"], "other_endings": ["in the same DFT with SrMg ending in Sr, Mg at 1.2 Å, Sr at 2.4 Å, which ranks 0.41 J/m² behind: contact potential −2.28 eV and work of separation 1.83 J/m², with a bare work function of 2.55 eV for SrMg and Mg–Ti nearest across (its joined cell's furthest atom, of Mg, moved 0.72 Å; less sure, for a slab that may have changed form)", "in the same DFT with Ti₂AlC ending in Al, Ti at 2.3 Å, which ranks 0.79 J/m² behind: contact potential −1.29 eV and work of separation 1.48 J/m², with a bare work function of 4.27 eV for Ti₂AlC and Mg–Al nearest across (its joined cell's furthest atom, of Mg, moved 1.64 Å; less sure, for a rearranged joined cell)"], "bonding": "shortest distance across 2.96 Å (Mg–Ti, the film's atom first); contacts within 1.17 times their covalent radii and 0.7 Å of both atoms' shortest: Mg–Ti 18.6 per nm² at 2.96–3.13 Å, Sr–Ti 3.1 per nm² at 3.36 Å", "structure": {"cell_A": [[6.104, 0.0, 0.0], [-3.052, 5.286, 0.0], [0.0, 0.0, 38.4]], "symbols": "Al Ti C Ti Al Ti C Ti Al Ti C Ti Al Ti C Ti Al Ti C Ti Al Ti C Ti Al Ti C Ti Al Ti C Ti Sr Mg Sr Mg Sr Mg Sr Mg Sr Mg", "substrate_atoms": 32, "positions_from_the_learned_potential_A": [[0.01, 1.76, 7.17], [1.53, 0.88, 9.4], [-3.05, 5.29, 10.56], [0.0, 1.76, 11.71], [1.53, 0.88, 13.96], [0.0, 1.76, 16.21], [3.05, 5.28, 17.36], [1.53, 0.88, 18.48], [-1.52, 4.4, 7.17], [0.0, 3.52, 9.4], [-1.52, 2.64, 10.56], [-1.52, 4.4, 11.71], [0.0, 3.52, 13.96], [-1.52, 4.4, 16.21], [4.58, 2.64, 17.35], [-0.01, 3.52, 18.5], [3.06, 1.76, 7.17], [4.58, 0.88, 9.4], [0.0, 5.29, 10.56], [3.05, 1.76, 11.71], [4.58, 0.88, 13.96], [3.05, 1.76, 16.21], [0.0, 5.28, 17.36], [4.58, 0.89, 18.5], [1.53, 4.4, 7.17], [3.05, 3.52, 9.4], [1.53, 2.64, 10.56], [1.53, 4.4, 11.71], [3.05, 3.52, 13.96], [1.53, 4.4, 16.21], [1.53, 2.64, 17.36], [3.06, 3.51, 18.5], [1.54, 4.39, 31.23], [-1.51, 2.63, 30.0], [1.54, 0.87, 28.93], [1.54, 4.39, 27.74], [4.58, 2.63, 26.5], [1.53, 0.87, 25.46], [1.53, 4.4, 24.24], [-1.52, 2.63, 21.09], [1.53, 0.87, 21.76], [1.53, 4.39, 20.86]], "relaxed_positions_A": [[0.01, 1.76, 7.17], [1.53, 0.88, 9.4], [-3.05, 5.29, 10.56], [0.0, 1.76, 11.71], [1.53, 0.88, 13.96], [-0.0, 1.76, 16.23], [3.05, 5.29, 17.39], [1.52, 0.88, 18.51], [-1.52, 4.4, 7.17], [0.0, 3.52, 9.4], [-1.52, 2.64, 10.56], [-1.52, 4.4, 11.71], [0.0, 3.52, 13.96], [-1.53, 4.41, 16.23], [4.58, 2.64, 17.38], [-0.01, 3.52, 18.51], [3.06, 1.76, 7.17], [4.58, 0.88, 9.4], [0.0, 5.29, 10.56], [3.05, 1.76, 11.71], [4.58, 0.88, 13.96], [3.05, 1.76, 16.23], [-0.01, 5.29, 17.39], [4.58, 0.88, 18.51], [1.53, 4.4, 7.17], [3.05, 3.52, 9.4], [1.53, 2.64, 10.56], [1.53, 4.4, 11.71], [3.05, 3.52, 13.96], [1.52, 4.41, 16.23], [1.52, 2.64, 17.39], [3.05, 3.52, 18.51], [1.54, 4.39, 31.29], [-1.5, 2.63, 30.06], [1.54, 0.87, 28.99], [1.54, 4.39, 27.8], [4.59, 2.63, 26.56], [1.53, 0.88, 25.55], [1.52, 4.4, 24.31], [-1.52, 2.64, 21.1], [1.53, 0.88, 21.87], [1.53, 4.4, 20.89]], "largest_force_eV_per_A": 0.016}, "notes_on_the_results": {"warnings": ["The joined cell has rearranged, moving an atom of Mg in SrMg by 1.9 Å, and another search could end elsewhere.", "The crystals have begun to react or mix, and the values include that. These atoms have lost at least half of their shortest bonds to their own crystal, and are bonded to the other: 1 Mg of SrMg (from Sr to Ti)."]}, "run_times": ["structure search with the learned potential PET-MAD and D3 (42 atoms): 95 s on 16 vCPUs (AMD EPYC).", "r²SCAN+rVV10 relaxation of a slab in our DFT code, 7 runs (10 to 42 atoms): 14 to 79 s each on 16 vCPUs (AMD EPYC).", "r²SCAN+rVV10 single point of a slab in our DFT code, 7 runs (10 to 42 atoms): 11 to 74 s each on 16 vCPUs (AMD EPYC)."]}